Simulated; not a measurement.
{"formula": "Sr2PdPtO6", "space_group": "R-3", "property": "relaxed structure and formation energy", "method": {"name": "r²SCAN", "program": "our DFT code", "known_error": "On oxides and halides in our tests, it missed measured formation enthalpies by 0.07 eV per atom and volumes by 1% on average. Its competing phases and elements may have used any of our builds. Put on one zero, their energies agreed within 0.13 meV per atom in nine of ten, but about one magnetic run in fifty ended in another state."}, "notes": ["A learned potential took the relaxation's first steps, and DFT finished it. No distortion of lower symmetry was looked for, except any that an order of spins or orbitals brings, so the crystal may be unstable against one.", "The values with spin–orbit coupling rest on a further run, with no atom moved. All the others leave it out. In our tests on six compounds, our DFT code and VASP differed by 0.01 eV per atom on average in the coupling's effect on the formation energy.", "The hull is built from a list of measured and predicted phases of these elements, in the same method. Most of those were relaxed by a learned potential and then loosely by DFT, which in a few left the potential's cell as it was.", "In our tests the cohesive energies of 22 transition metals missed by 0.4 eV per atom on average, and a compound carries its elements' errors in proportion.", "Through its 9 O, Sr shares faces with 1 Pd and 1 Pt, edges with 6 Sr, 3 Pd and 3 Pt, and corners with 6 Sr. Through its 6 O, Pd shares faces with 2 Sr, edges with 6 Sr, and corners with 6 Pt. Through its 6 O, Pt shares faces with 2 Sr, edges with 6 Sr, and corners with 6 Pd.", "The formation energy is relative to fcc Sr (ferromagnetic in r²SCAN, unlike the real metal; the moments lower that metal by about 8 meV per Sr atom), fcc Pd (ferromagnetic in r²SCAN, unlike the real metal; the moments lower that metal by about 10 meV per Pd atom), fcc Pt and O₂ molecules.", "Our list of phases has no other structure of this formula, so none was compared."], "caution": "Some of these results are doubtful; see the notes after them.", "values": {"formation_energy_eV_per_atom": -1.62, "energy_above_hull_meV_per_atom": 55, "cohesive_energy_eV_per_atom": 4.66, "band_gap_eV": 0.4, "gap_is_direct": false, "least_direct_gap_eV": 0.46, "density_g_per_cm3": 7.65, "volume_Å3_per_atom": 12.43, "magnetic_order": "none", "formation_energy_with_spin_orbit_eV_per_atom": -1.635, "band_gap_with_spin_orbit_eV": 0.45, "least_direct_gap_with_spin_orbit_eV": 0.45, "dimensions_of_bonding": 3, "is_polar": false, "nearest_neighbours_Å": {"Pt–O": 2.02, "Pd–O": 2.04, "Sr–O": 2.41}, "neighbours": {"Sr": "9 O (3 at 2.41, 3 at 2.78 and 3 at 2.79 Å) [3 more O at 3.31 Å]", "Pd": "6 O at 2.04 Å [PdO₆ octahedron, angles 86 to 94°]", "Pt": "6 O at 2.02 Å [PtO₆ octahedron, angles 87 to 93°]", "O": "1 Pt at 2.02 Å, 1 Pd at 2.04 Å (Pt–O–Pd 155°) and 3 Sr (1 at 2.41, 1 at 2.78 and 1 at 2.79 Å)"}, "shortest_distances_of_other_pairs_Å": {"Sr–Pt": 3.29, "Sr–Pd": 3.3, "Sr–Sr": 3.96, "Pd–Pt": 3.96}, "lowest_mixture_of_other_formulas": [{"formula": "SrPtO3", "space_group": "Cmcm", "share_of_atoms": 0.5, "formation_energy_eV_per_atom": -1.721, "structure_is_by_analogy": true}, {"formula": "Sr2Pd3O8", "space_group": "C2/m", "share_of_atoms": 0.3, "formation_energy_eV_per_atom": -1.389, "structure_is_from": "Alexandria"}, {"formula": "Sr7Pd4O15", "space_group": "Pc", "share_of_atoms": 0.2, "formation_energy_eV_per_atom": -1.985, "structure_is_by_analogy": true}], "energy_above_that_mixture_meV_per_atom": 55}, "structure": {"cell": {"a": 5.715, "c": 13.176}, "sites": [["Sr", "6c", 0, 0, 0.2501], ["Pd", "3a", 0, 0, 0], ["Pt", "3b", 0, 0, 0.5], ["O", "18f", 0.0026, 0.4229, 0.2498]], "relaxed_in": "r²SCAN", "before_relaxation": {"source": "a calculated one from the Alexandria database", "space_group": "R3", "cell": {"a": 5.801, "c": 13.368}, "sites": [["Sr", "3a", 0, 0, 0], ["Sr", "3a", 0, 0, 0.5004], ["Pd", "3a", 0, 0, 0.2497], ["Pt", "3a", 0, 0, 0.7491], ["O", "9b", 0.0878, 0.7495, 0.8256], ["O", "9b", 0.0925, 0.3486, 0.326]]}}, "notes_on_the_results": {"notes": ["With a gap as narrow as this crystal's, r²SCAN can put the wrong valley lowest, as it does in Ge.", "The crystal's relaxation began in space group R3 with 10 atoms in the primitive cell, and ended within 0.03 Å of the higher symmetry of space group R-3.", "No moments survive from a start with parallel spins.", "The band gap is indirect, from Γ to a point near k = (0.4, −0.39, 0.74). The least direct gap lies at the zone-boundary point k = (0, 0.5, 1). Here k is in the reciprocal axes of the conventional cell.", "In r²SCAN, a gap as narrow as this crystal's is often half the real one, or less."]}, "run_times": {"relaxation_and_ground_state": ["The learned potential PET-MAD, first guess at the structure, which DFT may not use (10 atoms): 15 s on 4 vCPUs (AMD EPYC).", "Our DFT code, r²SCAN single point, 3 runs (10 atoms): from 7 s (98 k-points) to 20 s (400 k-points) on 4 vCPUs (AMD EPYC), summing to 39 s.", "Our DFT code, r²SCAN relaxation, 2 runs (10 atoms): 7 s (7×7×7 k-mesh, 2 steps) and 11 s (162 k-points, 7 steps) on 16 vCPUs (AMD EPYC).", "Our DFT code, r²SCAN single point with band energies (10 atoms, 6×6×6 k-mesh, bands at 173 k-points): 12 s on 16 vCPUs (AMD EPYC).", "Our DFT code, r²SCAN single point with band energies (10 atoms, 6×6×6 k-mesh, bands at 25 k-points): 13 s on 4 vCPUs (AMD EPYC).", "Our DFT code, r²SCAN+SOC single point with band energies (10 atoms, 98 k-points, bands at 10 k-points): 10 s on 16 vCPUs (AMD EPYC).", "Together these used 15 vCPU-minutes."]}}